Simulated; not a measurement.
{"formula": "TiGe2O6", "space_group": "C2/c", "property": "point defect", "of": {"defect": "Al on Ti's site"}, "method": {"name": "r²SCAN supercell at one k-point, searched from several starting structures in PBEsol, relaxed in VASP, given its energies by single points in our DFT code, corrected for its size, and set against HSE06's band edges", "program": "VASP 6.6.1 for the supercells' structures, with our DFT code for their energies, our DFT code for the band edges and the permittivity, and pydefect 0.10.1 for the correction", "known_error": "Twenty-four acceptors' levels were 0.26 eV from measured ones on average, and mostly too deep, and localised holes were up to 0.8 eV too deep; formation energies were 0.5 eV off for Schottky and Frenkel pairs, nearly all in halides, and a like calculation of neutral oxygen vacancies was 0.8 eV off. All those tests but the oxygen vacancies' had VASP's energies for the supercells, and not our DFT code's. The cells weren't relaxed again in our DFT code, which would usually change the energies only slightly. A capture's relaxation and emission peak are more sensitive to that."}, "notes": ["Charges from +1 to −1 were calculated, in a supercell of 72 atoms whose images lie 10.0 Å apart. There, at one mean-value k-point, away from Γ, VASP relaxed ten defect structures with PBEsol, and then, with r²SCAN, the best at each charge that the defect held. A relaxation stops, often at its first step in the second functional, once it is predicted to gain under 4 meV more in the first or 8 meV in the second, and that gain is counted. One that runs out of steps may have up to 50 meV left. The size correction (after Kumagai and Oba) uses a static permittivity of 9.3 to 13.0 by axis.", "This Al has no valence electron left to give once the defect's charge is −1, so at +1 the further holes are on the host's atoms. Only the nearest neighbours are listed, so longer bonds may be left out. In such a compound of Ti, HSE06's gap may be too wide as well as too narrow, and the levels' depths err with it. The edges' error also passes into the formation energies of charged states, and of those with a shallow or localised carrier.", "The remaining notes are on the crystal's structure and ground state.", "In a wide-gap oxide of Ti, V, Nb, Ta, Mo or W, the gap in r²SCAN is typically 0 to 15% below the measured edge of absorption, by our tests."], "caution": "Some of these results are doubtful; see the notes after them.", "values": {"host_band_gap_eV": 5.13, "stable_charges": [1, 0, -1], "transition_levels": [{"charges": "+1/0", "above_valence_band_eV": null, "below_conduction_band_eV": null}, {"charges": "0/-1", "above_valence_band_eV": 1.7, "below_conduction_band_eV": 3.43, "kind": "hole localised at the defect"}], "formation_energy_with_fermi_level_at_valence_band_top_eV": {"+1": null, "0": 1.85, "-1": 3.55}, "formation_energy_with_fermi_level_in_mid_gap_eV": 0.99, "growth_for_these_energies": {"favours_the_defect": "most", "chemical_potentials_from_elements_at_0_K_eV": {"Al": -6.67, "Ti": -7.78}, "in_equilibrium_with": ["the phases into which the crystal would decompose, in its place", "O₂ gas at 1000 K and 1 bar", "solid GeO₂ from the Materials Project", "solid TiO₂ from the Materials Project", "solid Al₂GeO₅ (structure by analogy)"]}, "unpaired_electrons": {"+1": null, "0": 1, "-1": 0}, "capture_of_a_carrier": {"charge_before": 0, "captures": "electron", "zero_phonon_line_eV": 3.43, "relaxation_energy_eV": 1.24, "mean_phonon_energy_meV": 62, "huang_rhys_factor": 20.0, "classical_barrier_to_nonradiative_capture_eV": 0.97, "emission_peak_if_radiative_eV": 2.19, "emission_width_at_300_K_eV": 0.72}}, "structure": {"cell": {"a": 9.968, "b": 8.89, "c": 5.554, "beta": 109.84}, "sites": [["Ti", "4e", 0, 0.1019, 0.25], ["Ge", "8f", 0.2049, 0.4139, 0.2571], ["O", "8f", 0.1075, 0.0681, 0.6252], ["O", "8f", 0.1346, 0.4768, 0.9442], ["O", "8f", 0.1418, 0.23, 0.2448]], "relaxed_in": "r²SCAN", "starting_structure": "a calculated one from the Alexandria database"}, "ground_state": {"method": "r²SCAN", "program": "our DFT code", "energy_above_hull_meV_per_atom": 51, "magnetic_order": "none"}, "notes_on_the_results": {"notes": ["Aligned by the mean electrostatic potential, HSE06's valence-band top lies 0.80 eV below r²SCAN's, and its conduction-band bottom 0.53 eV above r²SCAN's, whose gap is 3.80 eV with the supercell's settings. Unless it is said below, a deep level stays put while those edges move, so its depth changes by that edge's shift.", "The formation energies and levels are from single points in our DFT code with r²SCAN, at the same k-point, on the structures that VASP relaxed: the perfect cell's and the defect's at charges of +1, 0 and −1, and also as the trapped hole distorts it. The elements' energies are our DFT code's too, as the chemical potentials are. The structures, the spins, the orbitals that decide which states count and the relaxation that follows a capture are VASP's. So are r²SCAN's own gap and band edges above, and the energy by which the perfect crystal traps a carrier, which therefore compares only roughly with the energies here.", "The level (+1/0) isn't settled, since if the localised hole comes out too deep, it comes out too near the valence band. At the level (0/−1) the hole is localised on a single O (one with 1 Al and 1 Ge neighbours). Its energy is taken from the orbital that it empties, in the distorted cell with that orbital filled, since r²SCAN would spread it out, and moves with the valence-band top from r²SCAN to HSE06.", "At a charge of −1, it has 6 O at 1.85 to 2.00 Å, where Ti had 6 O at 1.82 to 2.10 Å. At a charge of +1, it has 6 O at 1.81 to 1.96 Å, where Ti had 6 O at 1.82 to 2.10 Å, and lies 0.3 Å off the site, and 2 O atoms have moved 0.9 Å off their sites, and two O have formed a bond of 1.52 Å. At a charge of 0 the defect has the localised hole. 82% of its orbital is on one O. The O's bond to Ge, of 1.73 Å, lengthens by 0.10 Å, and its bond to Al, of 1.85 Å, lengthens by 0.12 Å. The angle between those two bonds opens from 144° to 156°.", "These energies put the crystal 51 meV per atom above its competing phases of other formulas, so it is taken as level with them, which narrows the chemical potentials' range or fixes them.", "At a charge of 0 the defect can capture an electron from the conduction-band bottom, which frees 3.43 eV. The atoms then move, by 3.7 amu^½ Å in mass-weighted distance, and give 1.24 eV to phonons, so the emission peaks at 2.19 eV. Of that relaxation, 0.34 eV is the correction for the cell's size, mostly for the ions' polarisation beyond it. The motion and its forces are only those within the cell. By the forces that set off that motion, the phonons' mean energy is 62 meV, and so the Huang–Rhys factor is 20. That makes the band 0.65 eV wide at half its height in the cold, and 0.72 eV at 300 K. The two states' parabolas cross 0.97 eV up, which is the classical barrier to capture without light. Any error in HSE06's gap passes into these energies. Stiff modes rule the phonons' mean energy, so the Huang–Rhys factor is a lower bound. The electron is taken from its band's edge, though by this method it first traps itself in this crystal, by 0.65 eV, which would lower the zero-phonon line by as much. In our tests in GaN, this method's emission peaks were 0.15 to 0.9 eV too low.", "By this method a hole also traps itself in the perfect crystal, by 0.80 eV, so no more than the rest of its depth binds it to the defect.", "O₂ is taken as no richer than at 1000 K and 1 bar, and all else is at 0 K. With the Fermi level less than 1.58 eV below the conduction-band bottom its energy is below zero, so it would form until it had pushed the Fermi level back. No growth is in equilibrium with so unstable a crystal. Its own atoms' chemical potentials are on average 0.05 eV higher than those that are used, and one element's may be many times that, which would shift the formation energies, but not the levels.", "With two or more holes, this defect may have a lower structure than the search found, since two O atoms can then bond, and not every pair was tried. So the values that this is likeliest to change aren't given, and the others are for the structures that were found."]}, "run_times": {"this_property": ["Our DFT code, r²SCAN single point, 6 runs: from 8 s (18 atoms, 36 k-points) to 1.8 min (72 atoms, 1 k-point, spin-polarised) on 4 vCPUs, summing to 5.3 min.", "Our DFT code, HSE06 single point with band energies (18 atoms, 30 k-points, bands at 3 k-points): 69 s on 16 vCPUs (AMD EPYC).", "Our DFT code, r²SCAN single point with band energies, 2 runs (18 atoms, 90 k-points): 14 s (bands at 4 k-points) and 16 s (bands at 14 k-points) on 4 vCPUs.", "Our DFT code, r²SCAN DFPT Γ-point phonons, permittivity and Born charges with their ground state (18 atoms, 36 k-points, further k-points of its own for the field's response): 34 s on 16 vCPUs (AMD EPYC).", "pydefect, finite-size charge corrections, 17 runs: 1 to 3 s each on 4 vCPUs (AMD EPYC), summing to 37 s.", "Its runs, timed or not, include those on the perfect crystal, and any on an element, but not those behind its hull of competing phases."]}}